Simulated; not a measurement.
{"material": "amorphous Be₀.₇Si₀.₃O₁.₃ on monolayer WS₂", "family": "amorphous insulators on monolayer channels", "design": {"channel": "WS2", "host": "Be", "guest": "Si", "share": 0.3, "nitrogen": 0}, "what": "one periodic stack of amorphous Be₀.₇Si₀.₃O₁.₃ and monolayer WS₂, with two interfaces", "formula": "Be45W12H8O87S24Si19", "method": "A stack is periodic, with one perfect trigonal prismatic sheet of 12 formula units between the two faces of a film of the insulator. The film was melted and quenched alone by the learned potential PET-MAD, with every mass set to 25 u, and four hydrogens on each face, which extra anions balance (two H₂O in an oxide). Restraints kept it within 21 Å, the anions apart, and each hydrogen on an anion near its face. That potential, with D3's dispersion, laid the sheet on the film and set the stack's height. Then r²SCAN+rVV10 relaxed its atoms for up to about eight steps at Γ, and r²SCAN at one other k-point lined up the sheet and the film's middle by the potentials at their atoms. The insulator's edges are medians over 6 cells of the glass alone, which PET-MAD quenched and r²SCAN relaxed. They are from PBE0 with 1/ε∞ of exact exchange, in one snapshot of PET-MAD's zero-point and 300 K vibrations. The sheet is cut from the 2H crystal, as r²SCAN+rVV10 relaxes that. Its edges are the free sheet's in HSE06, each moved as spin–orbit coupling moves r²SCAN's. The code is our DFT code, but for the crystal, the spin–orbit shifts and the glass's ε∞, which are VASP's.", "check_against_measurements": {"summary": "This method failed its check, against 20 barriers for holes by photoemission on MoS₂ and WS₂ of one or more layers. A change of insulator was 1.31 eV off (root mean square), where 0.5 was allowed and predicting no change gives 1.28. The values were 1.0 eV off, and the worst, one each of TiO₂ and ZnO, 2.5 eV. Three changes of channel on silica were 0.95 eV off, against 0.57. Six conduction edges by internal photoemission were from 0.4 eV too low to 1.4 eV too high. These figures are from before hydrogen was tethered to the anions in the melt. The channel's gap, which the barrier for electrons subtracts, is unchecked, as are the density, the permittivity and the bonds.", "properties": {}}, "caveats": ["The barriers rest on the dipoles of the film's faces, which the potential and the assumed amount of hydrogen set, and the standard errors leave that out. The potential feels no long-range field, and nothing keeps a film unpolarised. So a stack's barriers are for the film's middle, between faces whose own can differ by 2 eV. An insulator that is grown on a sheet may meet it quite differently, and its screening of the sheet's gap isn't included.", "A stack has a gap if r²SCAN gives it over 0.3 eV at its one k-point. The others are averaged in, and the mean is unsound if they are the majority.", "By our own rule, a cell is partly crystallised if its cations' strongest Bragg peak is over half a perfect crystal's. Glassy ones have 0.15 to 0.4 of it, and some lie between.", "The hybrid's gaps of these glasses can miss those of real films by about 2 eV either way. Silica's is 9.9 eV against a measured 8.9 (Afanas'ev and Stesmans, 2000).", "The quick quench leaves defects in some films, such as molecules of water, or silicon with under four anions."], "this_stack": {"electron_barrier_ev": 2.93, "hole_barrier_ev": 3.536, "r2scan_gap_at_one_k_point_ev": 2.449}, "mean_of_all_stacks": {"electron_barrier_ev": 2.734, "hole_barrier_ev": 3.732, "percent_with_a_gap": 100.0}, "partly_crystallised": false, "strongest_bragg_peak_of_the_cations": 0.185, "closest_pair_across_without_hydrogen": {"atoms": "S–O", "angstrom": 2.97}, "hydrogens_on_no_anion": 0, "oxygens_with_two_or_more_hydrogens": 0, "silicons_with_under_four_anions": 0, "quench_ps": 13.8, "structure_from_learned_potential": {"lattice_angstrom": [[10.97, 0.0, 0.0], [-5.485, 9.5, 0.0], [0.0, 0.0, 24.823]], "sites_fractional": [["W", 0.1657, 0.6763, 0.0695], ["S", 0.8324, 0.3424, 0.0063], ["S", 0.8336, 0.344, 0.1321], ["W", 0.333, 0.0089, 0.0693], ["S", 0.9997, 0.6759, 0.0059], ["S", 0.9992, 0.6764, 0.1325], ["W", 0.1661, 0.1772, 0.0684], ["S", 0.8332, 0.843, 0.0056], ["S", 0.8326, 0.8429, 0.1318], ["W", 0.3323, 0.5098, 0.0681], ["S", 0.9997, 0.1774, 0.0057], ["S", 0.0002, 0.177, 0.1316], ["W", 0.5, 0.8434, 0.0689], ["S", 0.1647, 0.5108, 0.0067], ["S", 0.1674, 0.5095, 0.1321], ["W", 0.4999, 0.343, 0.0685], ["S", 0.1668, 0.0093, 0.0063], ["S", 0.1652, 0.0103, 0.131], ["W", 0.667, 0.6762, 0.0685], ["S", 0.3332, 0.3429, 0.0053], ["S", 0.3334, 0.3443, 0.1305], ["W", 0.8331, 0.0095, 0.0688], ["S", 0.4995, 0.6766, 0.0056], ["S", 0.4992, 0.6753, 0.1309], ["W", 0.6668, 0.1761, 0.0697], ["S", 0.3326, 0.8427, 0.0063], ["S", 0.3337, 0.8436, 0.132], ["W", 0.8332, 0.5099, 0.069], ["S", 0.4996, 0.1743, 0.0075], ["S", 0.4995, 0.1771, 0.1322], ["W", 0.9985, 0.8415, 0.0689], ["S", 0.6662, 0.5088, 0.0056], ["S", 0.6657, 0.5094, 0.1316], ["W", 0.9996, 0.3436, 0.0692], ["S", 0.6665, 0.0103, 0.0061], ["S", 0.6667, 0.0096, 0.1323], ["O", 0.9612, 0.8171, 0.3702], ["Si", 0.1758, 0.0819, 0.6767], ["Be", 0.6883, 0.4318, 0.7442], ["O", 0.2697, 0.2514, 0.4788], ["O", 0.0527, 0.1266, 0.6691], ["Be", 0.1087, 0.3533, 0.3738], ["O", 0.8047, 0.3988, 0.7192], ["O", 0.1048, 0.4921, 0.5733], ["Be", 0.4597, 0.8424, 0.2716], ["Be", 0.0856, 0.9526, 0.4846], ["O", 0.9193, 0.6715, 0.8182], ["Be", 0.5285, 0.0469, 0.6324], ["O", 0.5253, 0.2312, 0.897], ["O", 0.1084, 0.6028, 0.8472], ["O", 0.0421, 0.7276, 0.2898], ["O", 0.3208, 0.205, 0.6512], ["O", 0.0688, 0.513, 0.2573], ["Si", 0.5523, 0.5106, 0.5832], ["Si", 0.0796, 0.5459, 0.631], ["O", 0.6202, 0.3599, 0.3469], ["O", 0.6087, 0.8767, 0.5949], ["O", 0.8214, 0.1185, 0.4501], ["O", 0.5969, 0.3138, 0.7952], ["Si", 0.1225, 0.5505, 0.4194], ["Be", 0.2787, 0.0091, 0.7836], ["Si", 0.2232, 0.5517, 0.8456], ["Be", 0.105, 0.8115, 0.401], ["O", 0.4594, 0.169, 0.4834], ["Be", 0.6979, 0.1335, 0.291], ["Be", 0.3417, 0.3128, 0.606], ["O", 0.6726, 0.1927, 0.6349], ["Be", 0.3951, 0.5536, 0.4005], ["O", 0.0504, 0.4442, 0.681], ["O", 0.0765, 0.6486, 0.3855], ["O", 0.1137, 0.0054, 0.5426], ["O", 0.4655, 0.0432, 0.3978], ["O", 0.2218, 0.4702, 0.7914], ["Si", 0.7487, 0.344, 0.3718], ["Be", 0.7971, 0.1643, 0.6318], ["Be", 0.6418, 0.6795, 0.7386], ["Be", 0.6791, 0.8231, 0.5547], ["Si", 0.0738, 0.7013, 0.8065], ["Si", 0.6385, 0.8923, 0.6597], ["O", 0.2405, 0.5235, 0.3884], ["O", 0.7907, 0.9873, 0.8644], ["Si", 0.0838, 0.8839, 0.5843], ["O", 0.562, 0.3114, 0.699], ["O", 0.4599, 0.4618, 0.6387], ["O", 0.9876, 0.9912, 0.4519], ["O", 0.4148, 0.9538, 0.5929], ["Be", 0.9155, 0.0615, 0.487], ["O", 0.4845, 0.6225, 0.766], ["Si", 0.479, 0.3687, 0.342], ["Be", 0.9268, 0.278, 0.4669], ["O", 0.3812, 0.6966, 0.8475], ["O", 0.7257, 0.1819, 0.3577], ["O", 0.2569, 0.2638, 0.2459], ["O", 0.5092, 0.6666, 0.3567], ["O", 0.1064, 0.8349, 0.4623], ["Si", 0.1994, 0.317, 0.5191], ["O", 0.4865, 0.4693, 0.2931], ["O", 0.0251, 0.2935, 0.318], ["Be", 0.2882, 0.7995, 0.5934], ["O", 0.7024, 0.5768, 0.7466], ["Be", 0.78, 0.0722, 0.3903], ["O", 0.8833, 0.056, 0.7633], ["Be", 0.9115, 0.0719, 0.7045], ["O", 0.7009, 0.5177, 0.5901], ["O", 0.884, 0.0231, 0.3622], ["O", 0.009, 0.3806, 0.4178], ["Si", 0.4852, 0.2869, 0.8432], ["Be", 0.2713, 0.281, 0.4177], ["Be", 0.8079, 0.6812, 0.7883], ["O", 0.1482, 0.6172, 0.479], ["O", 0.7409, 0.7862, 0.4184], ["O", 0.4759, 0.6745, 0.4508], ["O", 0.148, 0.7846, 0.5625], ["Be", 0.0739, 0.8758, 0.3212], ["O", 0.1909, 0.0668, 0.7405], ["O", 0.79, 0.0401, 0.6654], ["Be", 0.4348, 0.6399, 0.5147], ["O", 0.4161, 0.4081, 0.3954], ["Si", 0.2446, 0.1337, 0.2799], ["O", 0.5721, 0.6492, 0.5495], ["O", 0.7761, 0.4072, 0.43], ["Si", 0.7661, 0.9387, 0.8014], ["Si", 0.8663, 0.6101, 0.5778], ["O", 0.5987, 0.8998, 0.7898], ["Be", 0.4533, 0.9351, 0.7326], ["Be", 0.9645, 0.4796, 0.7215], ["O", 0.5322, 0.9486, 0.6804], ["O", 0.7781, 0.9455, 0.5181], ["Be", 0.4902, 0.0626, 0.4627], ["O", 0.9387, 0.5589, 0.6224], ["O", 0.7547, 0.7885, 0.7904], ["O", 0.3568, 0.7723, 0.7467], ["O", 0.2921, 0.0356, 0.2462], ["Si", 0.4559, 0.7449, 0.7895], ["O", 0.5521, 0.9821, 0.4978], ["O", 0.8718, 0.3387, 0.512], ["O", 0.3008, 0.7924, 0.2605], ["O", 0.0329, 0.2404, 0.5041], ["Be", 0.7011, 0.0169, 0.4909], ["O", 0.2044, 0.4556, 0.8985], ["Be", 0.8389, 0.4433, 0.4862], ["Be", 0.408, 0.2546, 0.5047], ["O", 0.6232, 0.9299, 0.3915], ["O", 0.9337, 0.2353, 0.6017], ["Be", 0.2163, 0.6936, 0.7134], ["Be", 0.0347, 0.1408, 0.3372], ["Be", 0.3489, 0.0484, 0.3689], ["Be", 0.5221, 0.2074, 0.7483], ["Be", 0.0561, 0.2168, 0.6188], ["Be", 0.9857, 0.6122, 0.3332], ["O", 0.2188, 0.6977, 0.6484], ["O", 0.6465, 0.7685, 0.6877], ["Be", 0.5572, 0.0113, 0.3614], ["Be", 0.0835, 0.7145, 0.5018], ["O", 0.8127, 0.2435, 0.256], ["O", 0.5021, 0.7242, 0.2579], ["O", 0.3296, 0.1685, 0.8202], ["O", 0.5591, 0.9904, 0.2959], ["Be", 0.6955, 0.3107, 0.6747], ["Be", 0.4827, 0.8954, 0.5514], ["Si", 0.8972, 0.9034, 0.3989], ["Be", 0.4373, 0.3462, 0.6868], ["O", 0.1332, 0.937, 0.6456], ["Be", 0.2747, 0.2105, 0.7701], ["O", 0.1461, 0.2346, 0.3824], ["O", 0.0737, 0.6329, 0.745], ["O", 0.2097, 0.9256, 0.3585], ["Be", 0.9692, 0.3404, 0.5555], ["O", 0.0861, 0.0399, 0.3017], ["O", 0.2857, 0.4862, 0.5099], ["Be", 0.1362, 0.6746, 0.263], ["O", 0.883, 0.4423, 0.3294], ["Si", 0.9521, 0.3683, 0.2843], ["Be", 0.2212, 0.5854, 0.5292], ["Be", 0.3467, 0.4742, 0.7635], ["O", 0.9128, 0.7744, 0.5868], ["O", 0.3626, 0.1945, 0.3312], ["O", 0.1932, 0.8626, 0.8062], ["Be", 0.5027, 0.6163, 0.299], ["O", 0.905, 0.5925, 0.5158], ["Si", 0.592, 0.7742, 0.4063], ["O", 0.426, 0.0498, 0.7522], ["O", 0.4793, 0.4274, 0.8606], ["O", 0.3622, 0.7255, 0.5464], ["O", 0.4463, 0.3612, 0.5526], ["O", 0.1943, 0.2838, 0.5839], ["O", 0.3536, 0.3493, 0.74], ["H", 0.3435, 0.3536, 0.2508], ["H", 0.2579, 0.0193, 0.2092], ["H", 0.2967, 0.8796, 0.2622], ["H", 0.495, 0.7007, 0.2198], ["H", 0.8863, 0.0464, 0.8758], ["H", 0.5339, 0.5106, 0.8392], ["H", 0.5463, 0.1565, 0.8929], ["H", 0.2741, 0.4265, 0.9001]]}, "structure_after_r2scan": {"lattice_angstrom": [[10.97, 0.0, 0.0], [-5.485, 9.5, 0.0], [0.0, 0.0, 24.823]], "sites_fractional": [["W", 0.1652, 0.7694, 0.0663], ["S", 0.832, 0.436, 0.0038], ["S", 0.8328, 0.4366, 0.1305], ["W", 0.3326, 0.1039, 0.0667], ["S", 0.9983, 0.7691, 0.0033], ["S", 0.9996, 0.7699, 0.13], ["W", 0.1656, 0.2698, 0.0676], ["S", 0.8324, 0.9368, 0.0037], ["S", 0.8327, 0.9363, 0.1303], ["W", 0.3318, 0.6032, 0.0668], ["S", 0.9991, 0.2694, 0.0041], ["S", 0.9989, 0.27, 0.1307], ["W", 0.5, 0.9372, 0.0663], ["S", 0.1654, 0.6029, 0.0033], ["S", 0.1654, 0.6038, 0.1298], ["W", 0.4997, 0.4368, 0.0682], ["S", 0.1659, 0.104, 0.0036], ["S", 0.1648, 0.1017, 0.1299], ["W", 0.6663, 0.7699, 0.0668], ["S", 0.3341, 0.4361, 0.005], ["S", 0.3321, 0.4376, 0.1309], ["W", 0.8325, 0.1032, 0.0673], ["S", 0.4992, 0.7694, 0.0034], ["S", 0.4992, 0.7702, 0.1294], ["W", 0.6658, 0.2698, 0.0673], ["S", 0.3327, 0.9372, 0.0032], ["S", 0.3326, 0.9359, 0.1289], ["W", 0.8326, 0.6029, 0.0671], ["S", 0.4997, 0.2719, 0.0045], ["S", 0.4991, 0.2691, 0.1309], ["W", 0.9989, 0.9361, 0.0667], ["S", 0.6652, 0.6022, 0.004], ["S", 0.6671, 0.6045, 0.1308], ["W", 0.9991, 0.4365, 0.067], ["S", 0.6669, 0.1041, 0.0036], ["S", 0.6653, 0.1025, 0.1303], ["O", 0.9643, 0.8005, 0.3691], ["Si", 0.1745, 0.0607, 0.6775], ["Be", 0.6846, 0.4074, 0.7456], ["O", 0.27, 0.2313, 0.479], ["O", 0.0517, 0.1058, 0.6696], ["Be", 0.1103, 0.3348, 0.374], ["O", 0.8015, 0.3755, 0.7199], ["O", 0.104, 0.4714, 0.5732], ["Be", 0.4629, 0.8254, 0.2704], ["Be", 0.0864, 0.934, 0.4844], ["O", 0.912, 0.6444, 0.8179], ["Be", 0.5268, 0.0236, 0.6337], ["O", 0.5225, 0.1648, 0.8938], ["O", 0.1032, 0.5787, 0.8459], ["O", 0.0466, 0.711, 0.2889], ["O", 0.319, 0.1839, 0.6517], ["O", 0.0732, 0.4963, 0.2571], ["Si", 0.5517, 0.4898, 0.5838], ["Si", 0.0783, 0.5241, 0.6311], ["O", 0.6231, 0.3415, 0.347], ["O", 0.6096, 0.8569, 0.5952], ["O", 0.8218, 0.0997, 0.4499], ["O", 0.5946, 0.2862, 0.7969], ["Si", 0.1236, 0.5321, 0.4193], ["Be", 0.2755, 0.9838, 0.784], ["Si", 0.2181, 0.528, 0.8479], ["Be", 0.1077, 0.7945, 0.4005], ["O", 0.4606, 0.1514, 0.4821], ["Be", 0.7014, 0.1167, 0.2903], ["Be", 0.3411, 0.2925, 0.6069], ["O", 0.6709, 0.1697, 0.6355], ["Be", 0.3968, 0.5354, 0.4006], ["O", 0.0472, 0.4209, 0.6808], ["O", 0.0794, 0.6308, 0.3848], ["O", 0.1124, 0.9854, 0.5428], ["O", 0.4681, 0.0251, 0.3969], ["O", 0.2202, 0.4372, 0.7973], ["Si", 0.7526, 0.3268, 0.3714], ["Be", 0.7958, 0.1419, 0.6322], ["Be", 0.6351, 0.6541, 0.7391], ["Be", 0.6804, 0.8036, 0.5552], ["Si", 0.0676, 0.6766, 0.806], ["Si", 0.6379, 0.8695, 0.6601], ["O", 0.2423, 0.505, 0.3889], ["O", 0.7814, 0.9654, 0.8639], ["Si", 0.0829, 0.8639, 0.5846], ["O", 0.5585, 0.2864, 0.7002], ["O", 0.4593, 0.44, 0.6394], ["O", 0.9881, 0.972, 0.4516], ["O", 0.4137, 0.933, 0.5935], ["Be", 0.9162, 0.0421, 0.4869], ["O", 0.4776, 0.5991, 0.7649], ["Si", 0.4829, 0.3522, 0.3425], ["Be", 0.9273, 0.2589, 0.4669], ["O", 0.3762, 0.6732, 0.848], ["O", 0.7294, 0.1647, 0.3572], ["O", 0.2674, 0.2511, 0.2439], ["O", 0.509, 0.6486, 0.3568], ["O", 0.1076, 0.8165, 0.462], ["Si", 0.1992, 0.2967, 0.5194], ["O", 0.4925, 0.4538, 0.2938], ["O", 0.0282, 0.2762, 0.3178], ["Be", 0.2868, 0.7792, 0.5941], ["O", 0.6961, 0.5514, 0.7465], ["Be", 0.7826, 0.0541, 0.39], ["O", 0.8792, 0.0285, 0.7635], ["Be", 0.9103, 0.049, 0.705], ["O", 0.7002, 0.4963, 0.5902], ["O", 0.8865, 0.0054, 0.3616], ["O", 0.0102, 0.362, 0.4178], ["Si", 0.4841, 0.2434, 0.8469], ["Be", 0.2737, 0.2623, 0.4178], ["Be", 0.7989, 0.6543, 0.789], ["O", 0.1483, 0.5981, 0.479], ["O", 0.7425, 0.7672, 0.4171], ["O", 0.4784, 0.6564, 0.4511], ["O", 0.1471, 0.765, 0.5626], ["Be", 0.0774, 0.858, 0.3201], ["O", 0.1899, 0.0449, 0.7412], ["O", 0.7892, 0.0181, 0.6659], ["Be", 0.4349, 0.6197, 0.5148], ["O", 0.419, 0.391, 0.396], ["Si", 0.2494, 0.12, 0.2788], ["O", 0.5714, 0.6284, 0.55], ["O", 0.7805, 0.3908, 0.4295], ["Si", 0.7594, 0.9132, 0.8014], ["Si", 0.8657, 0.5897, 0.578], ["O", 0.5924, 0.8758, 0.7887], ["Be", 0.4553, 0.9119, 0.7343], ["Be", 0.961, 0.4567, 0.7212], ["O", 0.5308, 0.9242, 0.681], ["O", 0.7779, 0.9258, 0.5179], ["Be", 0.4911, 0.0442, 0.4619], ["O", 0.9378, 0.5375, 0.6222], ["O", 0.7456, 0.7614, 0.7922], ["O", 0.3516, 0.7491, 0.7473], ["O", 0.2959, 0.0193, 0.2468], ["Si", 0.4499, 0.72, 0.7898], ["O", 0.5518, 0.9634, 0.4976], ["O", 0.8709, 0.318, 0.512], ["O", 0.3047, 0.777, 0.2575], ["O", 0.0332, 0.2198, 0.5038], ["Be", 0.7014, 0.9985, 0.4911], ["O", 0.1922, 0.4413, 0.904], ["Be", 0.8388, 0.4236, 0.4865], ["Be", 0.4086, 0.2357, 0.5045], ["O", 0.6255, 0.9119, 0.3912], ["O", 0.9324, 0.2135, 0.6016], ["Be", 0.2135, 0.6741, 0.7134], ["Be", 0.0381, 0.1236, 0.3369], ["Be", 0.3518, 0.032, 0.368], ["Be", 0.5192, 0.1822, 0.7491], ["Be", 0.0557, 0.1965, 0.6193], ["Be", 0.9905, 0.5945, 0.3319], ["O", 0.217, 0.6764, 0.6485], ["O", 0.6469, 0.7458, 0.6878], ["Be", 0.5602, 0.9936, 0.3607], ["Be", 0.0837, 0.6957, 0.5017], ["O", 0.8159, 0.2275, 0.2553], ["O", 0.5036, 0.7056, 0.258], ["O", 0.3268, 0.1394, 0.8218], ["O", 0.5622, 0.9729, 0.2953], ["Be", 0.6924, 0.2872, 0.6754], ["Be", 0.481, 0.8759, 0.5511], ["Si", 0.899, 0.8852, 0.3982], ["Be", 0.4357, 0.3238, 0.6884], ["O", 0.1317, 0.9159, 0.646], ["Be", 0.2733, 0.1867, 0.7725], ["O", 0.1484, 0.2169, 0.3827], ["O", 0.0695, 0.6105, 0.7442], ["O", 0.2125, 0.9087, 0.358], ["Be", 0.9675, 0.3203, 0.5561], ["O", 0.0912, 0.026, 0.3007], ["O", 0.2852, 0.4659, 0.5096], ["Be", 0.1404, 0.6583, 0.2612], ["O", 0.8865, 0.4248, 0.3288], ["Si", 0.9559, 0.3511, 0.2836], ["Be", 0.2208, 0.5654, 0.5292], ["Be", 0.3464, 0.4481, 0.7675], ["O", 0.9116, 0.7539, 0.587], ["O", 0.3648, 0.179, 0.3313], ["O", 0.1859, 0.8381, 0.8064], ["Be", 0.507, 0.5997, 0.2991], ["O", 0.905, 0.5726, 0.516], ["Si", 0.5933, 0.7559, 0.4062], ["O", 0.4236, 0.0246, 0.7528], ["O", 0.4748, 0.376, 0.8719], ["O", 0.3622, 0.7052, 0.5464], ["O", 0.446, 0.3406, 0.553], ["O", 0.194, 0.2637, 0.5842], ["O", 0.3528, 0.3248, 0.7421], ["H", 0.3532, 0.3409, 0.25], ["H", 0.3081, 0.0288, 0.2081], ["H", 0.2997, 0.864, 0.2593], ["H", 0.4944, 0.6829, 0.22], ["H", 0.8765, 0.0287, 0.8749], ["H", 0.5597, 0.457, 0.8845], ["H", 0.559, 0.1051, 0.883], ["H", 0.2442, 0.392, 0.9057]]}, "definitions": "The barrier for holes is the channel's valence edge less the insulator's, and that for electrons is the insulator's conduction edge less the channel's. By our own rule, the glass's valence edge passes over one filled level for every 20 anions, which in oxides usually puts it 0.2 to 0.7 eV under the highest, and with nitrogen can put it further. Its conduction edge passes over up to as many empty levels that are spread over fewer than ten atoms.", "run_times": ["r²SCAN and HSE06 on the channel in our DFT code, 2 runs (3 to 12 atoms): 22 to 28 s each on 16 vCPUs (AMD EPYC, Intel Xeon).", "melt, quench and vibrations of the glass with PET-MAD, 6 runs (138 atoms): 3,272 to 3,628 s each on 4 vCPUs (AMD EPYC).", "r²SCAN relaxation of the glass in our DFT code, 6 runs (138 atoms): 117 to 315 s each on 16 vCPUs (AMD EPYC).", "levels of the glass in our DFT code, once with HSE06 and twice with dielectric-dependent PBE0, 6 runs (138 atoms): 166 to 280 s each on 16 vCPUs (AMD EPYC, Intel Xeon).", "melt and quench of the film with PET-MAD, 16 runs (159 atoms): 1,668 to 4,202 s each on 4 vCPUs (AMD EPYC, Intel Xeon).", "relaxation of the sheet on the film with PET-MAD and D3, 16 runs (195 atoms): 290 to 954 s each on 4 vCPUs (AMD EPYC, Intel Xeon).", "r²SCAN+rVV10 relaxation of the stack in our DFT code, 16 runs (195 atoms): 58 to 148 s each on 16 vCPUs (AMD EPYC, Intel Xeon)."]}